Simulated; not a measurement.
{"formula": "SrAuZn2Sn", "space_group": "I4mm", "property": "Mössbauer parameters", "of": {"nucleus": "197Au"}, "method": {"name": "r²SCAN", "program": "dft", "known_error": "Those of linear gold(I) were 11 to 38% too small, and those of square-planar gold(III) up to 1.9 mm/s off, most of all where the measured one is near zero."}, "notes": ["Spin–orbit coupling is left out, which can move the gradients at and beside Au and Sn. In our tests it moved some heavy elements' by next to nothing, and Bi's in Bi₂Se₃ by over half.", "The line was fitted to shifts from −1.47 to +2.45 mm/s, so one outside that range may be further off.", "The remaining notes are on the crystal's structure and ground state.", "r²SCAN puts grey tin, the reference for Sn, about 0.1 eV per atom too far below white tin, the metal (against the real difference in Mehl et al., arXiv:2010.07168). So a metal's formation energy can be about 0.1 eV too high for each Sn atom, as our fit to measured intermetallics also finds, with a wide scatter. That changes its energy above the hull only where elemental Sn is a competing phase."], "structure": {"cell": {"a": 4.497, "c": 11.21}, "sites": [["Sr", "2a", 0, 0, 0], ["Au", "2a", 0, 0, 0.3787], ["Zn", "4b", 0, 0.5, 0.2598], ["Sn", "2a", 0, 0, 0.6233]], "relaxed_in": "r²SCAN", "starting_structure": "a calculated one from the Open Quantum Materials Database"}, "values": {"sites": {"Au": {"isomer_shift_mm_per_s": null, "quadrupole_splitting_mm_per_s": -0.4, "Vzz_1e21_V_per_m2": -3.78, "asymmetry": 0, "Vzz_axis": "along c (towards a neighbouring Sn)"}}}, "ground_state": {"method": "r²SCAN", "program": "dft", "energy_above_hull_meV_per_atom": 31, "magnetic_order": "none"}, "notes_on_the_results": {"notes": ["The parameters are for atoms at rest. Velocities are for the γ ray of 77.3 keV. The splitting has the sign of eQVzz, for the ground level's tabulated quadrupole moment Q of +547 mb (Stone, IAEA, INDC(NDS)-0833, 2021).", "At Au the isomer shift comes out as +4.40 mm/s.", "By Löwdin's projections in the DFT code, Au's d orbitals hold 9.72 electrons, and dxy + dx²−y² − (dxz + dyz)/2 − dz² is +0.01, with z along the axis of Vzz. These counts move charge from anions to cations, so they compare only between sites with like neighbours, and to about 0.03 electron. A positive imbalance makes Vzz more positive, but uneven p orbitals, which aren't counted, often outweigh it.", "The isomer shift is against a source in Pt, from the density at the nucleus by a straight line that is fitted to the measured shifts of 12 sites. It misses those by nearly a fifth of their range, so the shift isn't given as a value."]}, "run_times": {"this_property": ["r²SCAN single point with electric field gradients (5 atoms, 3,888 k-points): 2.1 min on 4 vCPUs (Intel Xeon).", "r²SCAN single point with electric field gradients on a coarser k-mesh as a check (5 atoms, 1,600 k-points): 29 s on 4 vCPUs (Intel Xeon).", "r²SCAN single point (5 atoms, 864 k-points): 24 s on 4 vCPUs (AMD EPYC).", "Together these used 12 vCPU-minutes."]}}